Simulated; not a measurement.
{"formula": "NaPN2", "space_group": "I-42d", "property": "lattice thermal conductivity", "of": {"temperature_K": 600}, "method": {"name": "the phonons' Boltzmann equation with three-phonon, four-phonon and isotope scattering, and wave-like tunnelling between branches, on forces from r²SCAN", "program": "The DFT code, phono3py 4.13 and FourPhonon 1.3, with our own scripts for the force constants", "known_error": "In our test of r²SCAN near 300 K on 44 crystals that are bonded in three dimensions, it lay typically 13% above single crystals' measured values and 50% above polycrystals', and one in ten was off by a factor of 2."}, "notes": ["The conductivity is a mean over directions, for the perfect lattice as it is at 0 K, whether or not that survives to this temperature.", "The force constants were fitted to the forces in 140 randomly displaced supercells, with Born charges found by perturbation theory with r²SCAN.", "The strongest bonds set the cubic forces' share, which says little of a loosely held atom.", "The carriers' medians are weighted by the heat that each mode carries, and that of the free path needn't be the product of the other two. These medians follow whichever modes still carry the heat, so more scattering can raise them.", "Branches are counted from the lowest at each wavevector.", "The phonons' mesh has 1,134 wavevectors, and a listed mode's share of the heat is that of all its equivalent wavevectors together. The modes nearest Γ also stand for the longer waves that the mesh misses, so their shares, and those of the lowest frequencies, depend on the mesh.", "Tunnelling between branches is in the conductivity, and is left out of the shares of the heat and of the medians.", "Wavevectors q are in the reciprocal axes of the conventional cell.", "The remaining notes are on the crystal's structure and ground state.", "The measured crystal that matches it was made under high pressure, and may be only metastable at normal pressure.", "The gap in r²SCAN is typically 20 to 30% too narrow, by our tests."], "values": {"conductivity_W_per_m_K": 8.6, "conductivity_by_axis_W_per_m_K": {"a": 8.8, "b": 8.8, "c": 8.0}, "isotopically_pure_conductivity_W_per_m_K": 8.6, "conductivity_in_100_nm_grains_W_per_m_K": 6.2, "conductivity_by_axis_within_one_100_nm_grain_W_per_m_K": {"a": 6.6, "b": 6.6, "c": 5.4}, "frequency_below_which_heat_is_carried_in_100_nm_grains_cm-1": {"50%": 160, "90%": 506}, "percent_of_heat_by_the_lowest_three_branches_in_100_nm_grains": 53, "lattice_thermal_diffusivity_mm2_per_s": 2.6, "isochoric_heat_capacity_MJ_per_m3_K": 3.31, "heat_carriers": {"median_free_path_nm": 24, "median_speed_km_per_s": 4.8, "median_lifetime_ps": 4.2, "percent_of_heat_capacity_that_carries_half_the_heat": 0.67}, "frequency_below_which_heat_is_carried_cm-1": {"50%": 100, "90%": 439}, "percent_of_heat_by_frequency_cm-1": {"0 to 100": 50, "100 to 200": 23, "200 to 300": 8, "300 to 400": 7, "400 to 500": 5, "500 to 600": 2, "600 to 700": 3, "over 700": 3}, "percent_of_heat_by_branch": {"1": 21, "2": 27, "3": 19, "4": 5, "5": 5, "6": 1, "7 to 24": 23}, "modes_that_carry_the_most_heat": [{"branch": 2, "at": "q = (1/9, 0, 0)", "equivalent_wavevectors": 4, "frequency_cm-1": 45, "speed_km_per_s": 6.0, "lifetime_ps": 33, "percent_of_heat": 4.9}, {"branch": 3, "at": "q = (1/9, 0, 0)", "equivalent_wavevectors": 4, "frequency_cm-1": 75, "speed_km_per_s": 9.8, "lifetime_ps": 9.9, "percent_of_heat": 4.0}, {"branch": 3, "at": "q = (1/9, 0, 1/7)", "equivalent_wavevectors": 8, "frequency_cm-1": 99, "speed_km_per_s": 9.6, "lifetime_ps": 6.1, "percent_of_heat": 3.8}, {"branch": 1, "at": "q = (1/9, 0, 1/7)", "equivalent_wavevectors": 8, "frequency_cm-1": 44, "speed_km_per_s": 4.1, "lifetime_ps": 33, "percent_of_heat": 3.8}, {"branch": 2, "at": "q = (1/9, 1/9, 0)", "equivalent_wavevectors": 4, "frequency_cm-1": 67, "speed_km_per_s": 6.2, "lifetime_ps": 24, "percent_of_heat": 3.1}, {"branch": 2, "at": "q = (1/9, 1/9, 1/7)", "equivalent_wavevectors": 8, "frequency_cm-1": 80, "speed_km_per_s": 6.1, "lifetime_ps": 14, "percent_of_heat": 3.1}, {"branch": 2, "at": "q = (1/9, 0, 1/7)", "equivalent_wavevectors": 8, "frequency_cm-1": 58, "speed_km_per_s": 5.6, "lifetime_ps": 14, "percent_of_heat": 3.1}, {"branch": 3, "at": "q = (0, 0, 1/7)", "equivalent_wavevectors": 2, "frequency_cm-1": 52, "speed_km_per_s": 7.5, "lifetime_ps": 30, "percent_of_heat": 3.0}], "heat_capacity_weighted_anharmonic_linewidth_percent_of_frequency": 2.7, "cubic_forces_at_classical_thermal_displacements_percent_of_harmonic": 18, "four_phonon_percent_of_heat_carrying_phonons_scattering": 13, "tunnelling_percent_of_conductivity": 8}, "structure": {"cell": {"a": 4.959, "c": 6.983}, "sites": [["Na", "4a", 0, 0, 0], ["P", "4b", 0, 0, 0.5], ["N", "8d", 0.3741, 0.25, 0.125]], "relaxed_in": "r²SCAN", "starting_structure": "a measured one from the Crystallography Open Database"}, "ground_state": {"method": "r²SCAN", "program": "dft", "energy_above_hull_meV_per_atom": 0, "magnetic_order": "none"}, "notes_on_the_results": {"notes": ["The conductivity would be 14% higher without four-phonon scattering, and unchanged in the relaxation-time approximation.", "Our own correction for the longest sound waves, which phono3py's mesh samples poorly, gives 14% of the conductivity.", "The grains' walls are taken to scatter every phonon. The conductivity in grains includes 0.68 W/(m K) of tunnelling, which was calculated again with the walls' scattering added to the modes' widths. The values by axis within one grain include tunnelling.", "Tunnelling isn't calculated again for the mean values without four-phonon scattering and with one isotope of each element, but is held at 0.67 W/(m K).", "By the fitted force constants, the lowest optical mode at Γ is 150 cm⁻¹, moving the atoms mostly along c, with 72% of its kinetic energy on Na, 16% on N and 12% on P; and the lowest mode of the waves that double the cell, at the zone-boundary point q = (0, 0, 1), is 91 cm⁻¹, with 53% of its kinetic energy on N, 33% on Na and 13% on P. A mode can be low because its atoms are heavy, so these shares needn't show which atom is held most loosely.", "A separate calculation of its harmonic spectrum, by frozen waves, found no imaginary mode at its own wavevectors."]}, "run_times": {"this_property": ["Drawing of randomly displaced supercells: 2 s on 4 vCPUs (AMD EPYC).", "r²SCAN single point, 144 runs: from 6 s (24 atoms, 12 k-points) to 19 s (40 atoms, 12 k-points) on 4 vCPUs (AMD EPYC), summing to 26 min.", "r²SCAN DFPT permittivity and Born charges with their ground state (8 atoms, 5×5×5 k-mesh, further k-points of its own for the field's response): 8 s on 4 vCPUs (AMD EPYC).", "phono3py and FourPhonon, phonon Boltzmann transport with three-phonon scattering and randomly sampled four-phonon processes, after a fit of force constants to given forces (8 atoms, 1,134 three-phonon q-points): 2.5 min on 16 vCPUs (Intel Xeon).", "Together these used 2.4 vCPU-hours."]}}